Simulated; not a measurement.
{"formula": "TeO3", "space_group": "C2/m", "property": "surface energy and band edges", "of": {"face": "(0 0 1)", "termination": "3 O, with 2 Te at 1.08 Å beneath it as cut"}, "method": {"name": "r²SCAN+rVV10 on a slab, with HSE06 for the band edges that are marked so", "program": "dft", "known_error": "In our tests on ten faces, ionisation energies were on average 0.4 eV off in HSE06 and 0.8 in r²SCAN, and up to 1.1 and 1.7 too low (MgO), and seven faces' affinities 0.3 and 0.4 eV off on average, and up to 0.9 and 1.2; the surface energy is untested."}, "notes": ["Layers, chains or molecules can stay where the learned potential left them, with forces under the limit, so the outer atoms' moves are unsure.", "The cut breaks no bond between nearest neighbours.", "The slab is bare and stoichiometric. A learned potential (PET-OMat) chose its cut and starting positions, from which r²SCAN+rVV10 relaxed it, with its middle held. A reconstruction may have been missed.", "The values leave out spin–orbit coupling.", "The remaining notes are on the crystal's structure and ground state.", "The gap in r²SCAN+rVV10 is typically 20 to 30% too narrow, by our tests."], "caution": "The crystal's structure or ground state is in some doubt; see the notes after the results.", "values": {"surface_energy_J_per_m2": 0.15, "cleavage_energy_meV_per_A2": 18.4, "ionisation_energy_eV": 9.5, "electron_affinity_eV": 6.67, "ionisation_energy_hse06_eV": 10.36, "electron_affinity_hse06_eV": 6.43, "gap_at_face_eV": 2.83, "tensile_surface_stress_averaged_over_directions_N_per_m": 0.1, "outer_atoms_move_out_from_slab_middle_A": {"O": 0.01}}, "structure": {"cell": {"a": 5.166, "b": 8.939, "c": 4.975, "beta": 109.62}, "sites": [["Te", "4g", 0, 0.1664, 0], ["O", "4i", 0.1961, 0, 0.2314], ["O", "8j", 0.2375, 0.1885, 0.7707]], "relaxed_in": "r²SCAN+rVV10", "starting_structure": "a calculated one from the Alexandria database", "slab": {"atoms": 40, "thickness_A": 23.4, "surface_cell": {"a": 5.17, "b": 5.16, "gamma": 60.0}}}, "ground_state": {"method": "r²SCAN+rVV10", "program": "dft", "energy_above_hull_meV_per_atom": 72, "magnetic_order": "none"}, "notes_on_the_results": {"notes": ["The remaining notes are on the crystal's structure and ground state.", "The crystal lies 72 meV per atom above another structure of this formula, a measured one (COD 7035629) in space group R-3c, whose strongest bonds, judged by their lengths, form a three-dimensional network."]}, "run_times": {"this_property": ["The learned potential PET-OMat, first guess at the structure, which DFT may not use (8 atoms): 8 s on 4 vCPUs (AMD EPYC).", "The learned potential PET-OMat, screening and relaxations of candidate slabs (at most 128 atoms, 15 faces): 6.1 min on 16 vCPUs (AMD EPYC).", "r²SCAN+rVV10 relaxation in a fixed cell, 2 runs (16 k-points, cell with vacuum): 10 s (24 atoms, 4 steps) and 14 s (40 atoms, 2 steps) on 16 vCPUs (AMD EPYC).", "r²SCAN+rVV10 single point, 3 runs: from 8 s (8 atoms, 96 k-points) to 19 s (24 atoms, 16 k-points, cell with vacuum) on 4 vCPUs (AMD EPYC), summing to 39 s.", "r²SCAN+rVV10 single point (40 atoms, 16 k-points, cell with vacuum): 10 s on 16 vCPUs (AMD EPYC).", "r²SCAN+rVV10 single point with band energies (40 atoms, 16 k-points, bands at 24 k-points, cell with vacuum): 23 s on 16 vCPUs (AMD EPYC).", "r²SCAN+rVV10 single point with band energies, 2 runs (8 atoms, bands at 1 k-point): 6 s (80 k-points) and 7 s (100 k-points) on 4 vCPUs (AMD EPYC).", "HSE06 single point with band energies (8 atoms, 100 k-points, bands at 2 k-points): 16 s on 16 vCPUs (AMD EPYC).", "HSE06 single point (24 atoms, 9 k-points, cell with vacuum): 22 s on 16 vCPUs (AMD EPYC).", "Together these used 2.1 vCPU-hours."]}}